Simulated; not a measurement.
{"formula": "Mn2RhCu", "space_group": "Pmm2", "property": "Bader charges", "method": {"name": "r²SCAN, with Bader's analysis of the density", "program": "our DFT code", "known_error": "In our tests on over 100 crystals, our DFT code's and VASP's mean charges of an element differed by 0.01 e in the median, and by about 0.3 e at most, in perchlorates, where our DFT code's match a calculation with all the electrons."}, "notes": ["A Bader charge is not an oxidation state: in a salt it's usually smaller, and in an alloy it also counts how the atoms share the space.", "Our own script averages the atoms' charges, and gives any maximum of the density on a bond between two like atoms of a non-metal or metalloid to those atoms.", "Electrons between the atoms, as in an electride, count as an atom's unless the density has a maximum there.", "The remaining notes are on the crystal's structure and ground state.", "r²SCAN can give a metal moments that are too large, or that the real one lacks, and can choose the wrong order.", "r²SCAN's large moments on Mn made several metals' volumes over 5% too large in our tests."], "caution": "The crystal's structure or ground state is in some doubt; see the notes after the results.", "structure": {"cell": {"a": 2.896, "b": 3.494, "c": 5.329}, "sites": [["Mn", "1a", 0, 0, 0], ["Mn", "1d", 0.5, 0.5, 0.2695], ["Rh", "1a", 0, 0, 0.5163], ["Cu", "1d", 0.5, 0.5, 0.7676]], "relaxed_in": "r²SCAN", "starting_structure": "a calculated one from the Alexandria database"}, "values": {"mean_charges_e": {"Mn": 0.51, "Rh": -0.78, "Cu": -0.24}, "mean_basin_volumes_Å3": {"Mn": 12.0, "Rh": 17.3, "Cu": 12.7}}, "ground_state": {"method": "r²SCAN", "program": "our DFT code", "energy_above_hull_meV_per_atom": 119, "magnetic_order": "ferrimagnetic"}, "notes_on_the_results": {"notes": ["The remaining notes are on the crystal's structure and ground state.", "The crystal lies 119 meV per atom above another structure of this formula, one from our own calculations in space group I4/mmm.", "Its opposed Mn moments are equal, as in an antiferromagnet, and it counts as ferrimagnetic only because no symmetry relates their sites."]}, "run_times": {"this_property": ["Our DFT code, r²SCAN single point with Bader charges (4 atoms, 3,744 k-points, spin-polarised): 66 s on 16 vCPUs (Intel Xeon)."]}}